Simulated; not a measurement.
{"subject": "Diffusion of one B adatom on bare anatase TiO₂(101)", "series": ["Adatoms on bare anatase TiO₂(101), in which the adatom changes", "B adatoms on bare faces of compounds and semiconductors, in which the substrate changes"], "substrate": "The cell has Ti₄₈O₉₆ and one adatom, in 11.33 × 10.25 Å at 90°, and is 28.3 Å high. The slab was cut from the bulk crystal, with 4 corrugated layers, of which the lowest is held. Its back is bare. Its lattice constants are r²SCAN+rVV10's. The clean slab was relaxed in each semilocal method, also from one random shake, which found nothing lower by over 0.02 eV.", "method": {"r²SCAN+rVV10": "Plane-wave PAW in the DFT code, with a cutoff of 570 eV (the middle of a smooth one), 2 × 2 k-points shifted off Γ, Gaussian smearing of 0.01 eV extrapolated to zero, and a dipole correction. Spin is collinear, with a free moment. Each site and saddle is converged to 0.03 eV/Å on DFT's own forces, and each saddle's DFT curvature along its path is negative or nearly zero, unless a doubt says otherwise. Forces had an SCF tolerance of 1e-6 eV an atom, which is looser than the default. Each energy had the default, and the program's search for lower electronic states.", "rev-vdW-DF2": "Converged in the same way in the same cell, with a cutoff of 510 eV. Its points began at r²SCAN+rVV10's, and it had no search of its own for other sites or paths.", "PBEsol": "Converged in the same way in the same cell, with a cutoff of 510 eV. Its points began at r²SCAN+rVV10's, and it had no search of its own for other sites or paths.", "HSE06+D3(BJ)": "Single points on r²SCAN+rVV10's structures, at 510 eV, with the search for lower electronic states. D3 has its published weights, under which its coefficients can jump along a path, so the barriers are HSE06's without it. Only each route's highest saddle was repeated.", "search": "The learned potential PET-MAD-S v1.6.0, corrected to this case's 280 r²SCAN+rVV10 points, proposed the structures. From 14 unlike places it found 12 sites and traced 24 paths between sites. Exchange with the surface's atoms isn't covered. Every energy here is DFT's, but which sites a saddle joins, and the stability of each point in other directions, rest on that corrected potential. Routes that stop at a minimum beneath the surface weren't sought.", "left_out": "The energies have no zero-point or thermal part, and no spin–orbit coupling. The cell is neutral, and the surface has no defects but those named."}, "known_errors": ["Against 87 measured barriers on flat faces, mostly of metals, r²SCAN+rVV10's median error is 26% (0.08 eV), more often too high than too low, which misses our mark of 20%. Between cases that share an adatom or a substrate and differ by over 0.1 eV, it has the right order in 169 of 186 pairs, with a mean error of 47% of the mean difference. The measurements have errors too, and those of different laboratories sometimes differ severalfold. Only 9 of them aren't on metals (Ge(001), Si(001), TiO2(110), graphene), and there the median error is 31% (0.09 eV), or 26% in PBEsol.", "Against 26 measured adsorption energies of metal atoms, nearly all on metals, r²SCAN+rVV10's median error is 26% (0.53 eV; always guessing the measured median gives 15%), and it binds too strongly in 21. That misses our mark of 10%.", "A harder search from other starts, begun on another potential, was made for 19 random cases of this sort (4 slower ones, on the less symmetric faces above all, had not ended, and may do worse). It changed 1 of 18 barriers by over 0.03 eV (+0.12 eV), and 3 more had a value in only one of the searches. Rearranged structures are only met by chance, and it met one over 0.1 eV below the usual search's lowest in 4 of those cases. In one its lowest site was 0.1 eV (3%) lower.", "Thicker or wider slabs of this sort weren't tried with an adatom."], "meanings": "An adsorption energy is from the clean slab and the free atom, and is negative where the atom binds. A barrier for hopping is the highest saddle on the lowest route that was found from the adatom's lowest site to a copy of it, less that site's energy. A structure counts as rearranged, and not as a site, if an atom of the slab has left its place, or if the adatom lies over 2 Å below where it would touch the slab from above (by covalent radii).", "doubts": ["Some of these results are doubtful; see the notes after them."], "energies_eV": {"barrier for hopping, in any other direction": {"r²SCAN+rVV10": 3.617, "rev-vdW-DF2": 3.528, "PBEsol": 3.618, "HSE06": 3.16}, "adsorption energy": {"r²SCAN+rVV10": -6.28, "rev-vdW-DF2": -6.386, "PBEsol": -6.989, "HSE06+D3(BJ)": -5.607}}, "not_found": ["r²SCAN+rVV10 has no barrier for hopping in the easiest direction, as its search was stopped before it had converged both the site and the saddle."], "agreement_between_methods": ["The adsorption energy spans 1.382 eV among these 4 methods, or 22% of their mean size.", "They agree on the sign of each energy that more than one of them gives."], "rates_per_second": {"about": "At 25, 100, 250 and 400 °C, for crossing one copy of that saddle from the site that its barrier counts from, by transition-state theory with no tunnelling or recrossing. The prefactors haven't been checked against measurements, and an error of 0.1 eV in a barrier changes a rate 49-fold at 25 °C and 5.6-fold at 400 °C.", "hopping, in any other direction": {"prefactor": "6.2e12, 7.8e12, 1.1e13, 1.4e13 (assumed to be kT/h, so these rates may be tenfold off or more)", "r²SCAN+rVV10": "4.5e-49, 1.1e-36, 1.6e-22, 1.2e-14", "rev-vdW-DF2": "1.4e-47, 1.7e-35, 1.1e-21, 5.4e-14", "PBEsol": "4.3e-49, 1.1e-36, 1.5e-22, 1.1e-14", "HSE06": "2.4e-41, 1.6e-30, 3.9e-18, 3.1e-11", "fastest_over_slowest": "5.5e7, 1.5e6, 2.6e4, 2.7e3"}}, "routes_in_r²SCAN+rVV10": {"barrier for hopping, in any other direction": "The route runs across [010]. On the corrected potential the route has 6 moves, of 0.7, 0.8, 2.0, 1.2, 0.6 and 1.0 Å, and advances by (-1.9, -5.1) Å."}, "sites_and_saddles_in_r²SCAN+rVV10": {"lowest site": {"nearest_neighbours_A": "2 O at 1.37, 1 O at 1.42, 1 O at 2.59, 2 Ti at 2.64", "height_over_the_clean_slab's_outermost_atom_A": -0.19, "most_displaced_atom_of_the_slab": "O, by 0.64 Å", "adatom's_Bader_charge_e": 2.42, "adatom's_Hirshfeld_moment_muB": 0.0, "cell's_moment_muB": 1.0, "highest_filled_and_lowest_empty_level_at_the_sampled_k_points_from_the_vacuum_eV": {"r²SCAN+rVV10": [-4.3, -4.14], "HSE06+D3(BJ)": [-4.18, -3.88]}, "atoms_around_the_adatom_A": "B 0.00 0.00 0.00; O -1.26 -0.42 0.31; O 1.26 -0.42 0.31; O 0.00 1.04 -0.96; O 0.00 -2.52 -0.58; Ti 2.00 0.94 -1.44; Ti -2.00 0.94 -1.44; Ti 1.90 -2.04 -0.69; Ti -1.90 -2.04 -0.69; O 1.96 -0.97 -2.11; O -1.96 -0.97 -2.11; O -1.87 2.66 -0.51; O 1.87 2.66 -0.51; Ti 0.00 3.25 -0.65; O -1.87 1.31 -3.21; O 1.87 1.31 -3.21; O 3.77 1.13 -1.04; O -3.77 1.13 -1.04"}, "saddle of the hop in another direction": {"energy_over_the_lowest_site_eV": 3.617, "nearest_neighbours_A": "1 O at 1.43, 1 O at 1.45, 1 O at 2.08, 1 Ti at 2.16, 1 Ti at 2.30", "height_over_the_clean_slab's_outermost_atom_A": -0.04, "most_displaced_atom_of_the_slab": "Ti, by 0.57 Å", "adatom's_Bader_charge_e": 1.31, "adatom's_Hirshfeld_moment_muB": 0.0, "cell's_moment_muB": 1.0, "highest_filled_and_lowest_empty_level_at_the_sampled_k_points_from_the_vacuum_eV": {"HSE06+D3(BJ)": [-4.51, -4.29]}, "adatom's_rough_share_of_the_motion_along_the_path": 0.48, "atoms_around_the_adatom_A": "B 0.00 0.00 0.00; O 1.15 0.74 -0.41; O -0.72 -0.34 -1.21; O 0.91 -1.87 -0.02; Ti -1.20 1.73 -0.47; Ti 1.23 -0.93 -1.71; O -2.89 1.00 -0.50; Ti -2.79 -0.83 -1.40; O -2.75 -1.97 0.04; Ti 2.95 1.49 -0.76; O -0.83 2.49 -2.15; O 2.98 -0.49 -1.55; O -0.98 3.35 0.22; O 0.98 -0.48 -3.50; Ti 1.02 -3.55 -0.76; O 1.14 -2.74 -2.37; O -0.87 -4.04 -0.63"}, "other site 1": {"energy_over_the_lowest_site_eV": 0.952, "nearest_neighbours_A": "2 O at 1.38, 1 O at 1.39, 1 Ti at 2.39, 1 Ti at 2.47", "height_over_the_clean_slab's_outermost_atom_A": -0.26, "most_displaced_atom_of_the_slab": "O, by 0.86 Å", "adatom's_Bader_charge_e": 2.4, "adatom's_Hirshfeld_moment_muB": 0.01, "cell's_moment_muB": 1.0, "highest_filled_and_lowest_empty_level_at_the_sampled_k_points_from_the_vacuum_eV": {"r²SCAN+rVV10": [-4.36, -4.2]}, "atoms_around_the_adatom_A": "B 0.00 0.00 0.00; O 0.47 -1.29 -0.09; O -1.33 0.07 0.37; O 0.47 1.14 -0.63; Ti -1.65 -1.61 -0.63; Ti -1.54 1.35 -1.38; O -1.57 -0.64 -2.09; O 2.70 0.08 0.29; Ti 2.45 -1.48 -0.52; Ti 2.52 1.20 -1.22; O 2.38 -0.64 -2.08; O -1.42 3.02 -0.39; Ti 0.45 3.50 -0.49; O -1.27 -3.39 -1.00; O 2.31 2.97 -0.43; O -1.39 1.64 -3.19; O -3.37 1.54 -1.05; O -3.41 -2.10 -0.36; O 0.42 -0.56 -4.06; O 2.15 -3.42 -0.98; O 2.21 1.61 -3.14"}}, "clean_surface": {"band_edges_on_a_Γ_centred_2x2_mesh_from_the_vacuum_eV": {"r²SCAN+rVV10": [-7.74, -4.99], "HSE06+D3(BJ)": [-8.47, -4.58]}, "the_same_at_the_k_points_of_the_adatom's_runs,_which_can_miss_the_edges": {"r²SCAN+rVV10": [-7.77, -4.86], "HSE06+D3(BJ)": [-8.5, -4.44]}}, "free_atom": {"moment_muB": {"r²SCAN+rVV10": 1.0, "rev-vdW-DF2": 1.0, "PBEsol": 1.0, "HSE06+D3(BJ)": 1.0}}, "notes_on_the_results": {"doubts": ["At the lowest site the atom lies within the top layers, with six or more of their atoms around it, so it is no ordinary adatom.", "For the lowest site, the program warned in r²SCAN+rVV10 that it couldn't confirm the electronic state as the lowest.", "For the lowest site and saddle of the hop in another direction, the program warned in HSE06+D3(BJ) that the gap may close between the k-points.", "For the lowest site, the program warned in HSE06+D3(BJ) that it couldn't confirm the electronic state as the lowest."]}, "run_times": ["r²SCAN+rVV10 relaxation of a clean slab (144 atoms): 575 s on 16 vCPUs (Intel Xeon).", "search for sites and paths on the learned potential PET-MAD-S v1.6.0 (145 atoms): 1,056 s on 16 vCPUs (AMD EPYC).", "r²SCAN+rVV10 single points that steer the search in the DFT code, 18 runs (145 atoms): 121 to 811 s each on 16 vCPUs (AMD EPYC, AMD EPYC 9755, Intel Xeon, Intel Xeon 6975P-C, Intel Xeon Platinum 8488C).", "search for sites and paths on the learned potential PET-MAD-S v1.6.0, corrected to the DFT points so far, 9 runs (145 atoms): 7,438 to 18,657 s each on 16 vCPUs (AMD EPYC, Intel Xeon).", "r²SCAN+rVV10 points that settle a minimum, and its search for lower states, in the DFT code (145 atoms): 5,136 s on 16 vCPUs (Intel Xeon).", "r²SCAN+rVV10 points that settle a saddle, and its search for lower states, in the DFT code, 3 runs (145 atoms): 647 to 6,153 s each on 16 vCPUs (AMD EPYC, Intel Xeon).", "r²SCAN+rVV10 points that settle a saddle, and its search for lower states, in the DFT code, 21 runs (145 atoms): 48 to 221 s each on one H100.", "r²SCAN+rVV10 single points that steer the search in the DFT code, 7 runs (145 atoms): 12 to 22 s each on one H100.", "r²SCAN+rVV10 points that settle a minimum, and its search for lower states, in the DFT code, 8 runs (145 atoms): 63 to 205 s each on one H100.", "r²SCAN+rVV10 single point of a clean slab, with the search for lower states, in the DFT code (144 atoms): 631 s on 16 vCPUs (Intel Xeon).", "r²SCAN+rVV10 states of a free atom in the DFT code (1 atoms): 679 s on 8 vCPUs (AMD EPYC).", "r²SCAN+rVV10 single point of a clean slab, for its band edges, in the DFT code (144 atoms): 10 s on one H200.", "rev-vdW-DF2 relaxation of a clean slab, 2 runs (144 atoms): 95 to 493 s each on 16 vCPUs (AMD EPYC 9755, Intel Xeon).", "rev-vdW-DF2 single point of a clean slab, with the search for lower states, in the DFT code (144 atoms): 409 s on 16 vCPUs (Intel Xeon).", "rev-vdW-DF2 states of a free atom in the DFT code (1 atoms): 154 s on 8 vCPUs (AMD EPYC 9755).", "rev-vdW-DF2 points that settle a minimum, and its search for lower states, in the DFT code (145 atoms): 80 s on one H100.", "rev-vdW-DF2 points that settle a saddle, and its search for lower states, in the DFT code (145 atoms): 68 s on one H100.", "PBEsol relaxation of a clean slab, 2 runs (144 atoms): 51 to 389 s each on 16 vCPUs (AMD EPYC 9755).", "PBEsol single point of a clean slab, with the search for lower states, in the DFT code (144 atoms): 182 s on 16 vCPUs (Intel Xeon 6975P-C).", "PBEsol states of a free atom in the DFT code (1 atoms): 92 s on 8 vCPUs (AMD EPYC).", "PBEsol points that settle a minimum, and its search for lower states, in the DFT code (145 atoms): 49 s on one H100.", "PBEsol points that settle a saddle, and its search for lower states, in the DFT code (145 atoms): 59 s on one H100.", "HSE06+D3(BJ) single point of a clean slab, with the search for lower states, in the DFT code (144 atoms): 79 s on one H100.", "HSE06+D3(BJ) states of a free atom in the DFT code (1 atoms): 229 s on 8 vCPUs (Intel Xeon).", "HSE06+D3(BJ) single point of a clean slab, for its band edges, in the DFT code (144 atoms): 15 s on one H100.", "HSE06+D3(BJ) single points, with the search for lower states, in the DFT code (145 atoms): 521 s on one H100."]}